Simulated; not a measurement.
{"formula": "LaAsTe", "space_group": "P4/nmm", "property": "Bader charges", "method": {"name": "r²SCAN+rVV10, with Bader's analysis of the density", "program": "our DFT code", "known_error": "In our tests on over 100 crystals, our DFT code's and VASP's mean charges of an element differed by 0.01 e in the median, and by about 0.3 e at most, in perchlorates, where our DFT code's match a calculation with all the electrons."}, "notes": ["A Bader charge is not an oxidation state: in a salt it's usually smaller, and in an alloy it also counts how the atoms share the space.", "Our own script averages the atoms' charges, and gives any maximum of the density on a bond between two like atoms of a non-metal or metalloid to those atoms.", "Electrons between the atoms, as in an electride, count as an atom's unless the density has a maximum there.", "The values leave out spin–orbit coupling."], "values": {"mean_charges_e": {"La": 1.64, "As": -0.63, "Te": -1.01}, "mean_basin_volumes_Å3": {"La": 21.5, "As": 26.8, "Te": 36.4}}, "structure": {"origin_choice": 2, "cell": {"a": 4.244, "c": 9.403}, "sites": [["La", "2c", 0.25, 0.25, 0.2572], ["As", "2a", 0.75, 0.25, 0], ["Te", "2c", 0.25, 0.25, 0.6255]], "relaxed_in": "r²SCAN+rVV10", "starting_structure": "a calculated one from the Alexandria database"}, "ground_state": {"method": "r²SCAN+rVV10", "program": "our DFT code", "energy_above_hull_meV_per_atom": 89, "magnetic_order": "none"}, "notes_on_the_results": {"notes": ["The remaining notes are on the crystal's structure and ground state.", "The crystal lies 89 meV per atom above another structure of this formula, a measured one (COD 4321149) in space group Pnma."]}, "run_times": {"this_property": ["Our DFT code, r²SCAN+rVV10 single point with Bader charges (6 atoms, 576 k-points): 13 s on 4 vCPUs (AMD EPYC)."]}}